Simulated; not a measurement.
{"formula": "Y3Ni13B2", "space_group": "P6/mmm", "property": "relaxed structure and formation energy", "method": {"name": "r²SCAN", "program": "dft", "known_error": "On magnetic metals in our tests, it missed measured formation enthalpies by 0.08 eV per atom and volumes by 2% on average. Its competing phases and elements may have used one too. Put on one zero, their energies agreed within 0.13 meV per atom in nine of ten, but about one magnetic run in fifty ended in another state."}, "notes": ["A learned potential took the relaxation's first steps, and DFT finished it. No distortion of lower symmetry was looked for, except any that an order of spins or orbitals brings, so the crystal may be unstable against one.", "The hull is built from a list of measured and predicted phases of these elements, in the same method. Most of those were relaxed by a learned potential and then loosely by DFT, which in a few left the potential's cell as it was.", "In our tests the cohesive energies of 22 transition metals missed by 0.4 eV per atom on average, and a compound carries its elements' errors in proportion.", "The states at the Fermi level are averaged over about 0.1 eV.", "A label such as Y1 counts that element's sites, in the structure's order.", "Our list of phases has no other structure of this formula, so none was compared."], "caution": "Some of these results are doubtful; see the notes after them.", "values": {"formation_energy_eV_per_atom": -0.404, "energy_above_hull_meV_per_atom": 2, "cohesive_energy_eV_per_atom": 5.14, "band_gap_eV": 0.0, "states_at_fermi_level_per_eV_per_atom": 0.51, "unenhanced_sommerfeld_coefficient_mJ_per_K2_per_mol_of_atoms": 1.21, "density_g_per_cm3": 7.74, "volume_Å3_per_atom": 12.53, "magnetic_order": "antiferromagnetic", "kind_of_order_is_decided_in_this_method": false, "net_moment_μB_per_formula_unit": 0.0, "dimensions_of_bonding": 3, "is_polar": false, "nearest_neighbours_Å": {"Ni–B": 2.02, "Ni–Ni": 2.41, "Y–B": 2.84, "Y–Ni": 2.84}, "neighbours": {"Y1": "6 B at 2.84 Å, 12 Ni at 2.85 Å and 2 Y at 3.53 Å", "Y2": "18 Ni (6 at 2.84, 6 at 3.08 and 6 at 3.22 Å) and 1 Y at 3.53 Å", "Ni1": "8 Ni (4 at 2.41 and 4 at 2.46 Å) and 4 Y at 3.08 Å [icosahedron]", "Ni2": "9 Ni (3 at 2.41, 3 at 2.46 and 3 at 2.84 Å) and 3 Y at 2.84 Å", "Ni3": "2 B at 2.02 Å (89° apart), 6 Ni at 2.46 Å and 4 Y (2 at 2.85 and 2 at 3.22 Å) [1 more Ni at 2.89 Å]", "B": "6 Ni at 2.02 Å and 3 Y at 2.84 Å [BNi₆Y₃ tricapped trigonal prism]"}, "lowest_mixture_of_other_formulas": [{"formula": "YNi4B", "space_group": "P6/mmm", "share_of_atoms": 0.667, "formation_energy_eV_per_atom": -0.464, "structure_is_from": "the Materials Project"}, {"formula": "YNi5", "space_group": "P6/mmm", "share_of_atoms": 0.333, "formation_energy_eV_per_atom": -0.292, "structure_is_from": "the Materials Project"}], "energy_above_that_mixture_meV_per_atom": 2}, "measured": ["Measured on Y3Ni13B2 (phase not stated): saturation moment per atom 0.0139 μB (5 K, in 5 T, weak ferromagnetism)."], "structure": {"cell": {"a": 4.911, "c": 10.795}, "sites": [["Y", "1a", 0, 0, 0], ["Y", "2e", 0, 0, 0.3272], ["Ni", "3g", 0.5, 0, 0.5], ["Ni", "4h", "1/3", "2/3", 0.3198], ["Ni", "6i", 0.5, 0, 0.1338], ["B", "2c", "1/3", "2/3", 0]], "relaxed_in": "r²SCAN", "before_relaxation": {"source": "a calculated one from the Materials Project", "space_group": "P6/mmm", "cell": {"a": 4.933, "c": 10.852}, "sites": [["Y", "1a", 0, 0, 0], ["Y", "2e", 0, 0, 0.3283], ["Ni", "3g", 0.5, 0, 0.5], ["Ni", "4h", "1/3", "2/3", 0.3183], ["Ni", "6i", 0.5, 0, 0.1338], ["B", "2c", "1/3", "2/3", 0]]}}, "notes_on_the_results": {"notes": ["The formation energy is relative to hcp Y (ferromagnetic in r²SCAN, unlike the real metal; the moments lower it by about 40 meV per atom), ferromagnetic fcc Ni and α-rhombohedral B.", "The relaxed crystal is itself among the listed phases, one from the Materials Project, and the Materials Project or the COD lists a sample in its space group.", "The magnetic order is undecided, since the lowest states are too close to rank with confidence. DFT often gives a metal weak moments that the real one lacks, so this one's may not be real."]}, "run_times": {"relaxation_and_ground_state": ["r²SCAN single point, 2 runs (18 atoms): 14 s (256 k-points, light settings) and 20 s (75 k-points, spin-polarised) on 4 vCPUs (AMD EPYC).", "r²SCAN single point, 14 runs (spin-polarised): from 10 s (18 atoms, 256 k-points, light settings) to 55 s (36 atoms, 300 k-points) on 16 vCPUs (AMD EPYC), summing to 5.2 min.", "r²SCAN relaxation (18 atoms, 256 k-points, spin-polarised, 5 steps): 14 s on 16 vCPUs (AMD EPYC).", "r²SCAN single point, 12 runs (spin-polarised, light settings): from 43 s to 5.9 min (both of those: 18 atoms, 256 k-points) on 16 vCPUs (AMD EPYC), summing to 30 min.", "r²SCAN single point with band energies (36 atoms, 300 k-points, bands at 66 k-points, spin-polarised): 85 s on 16 vCPUs (AMD EPYC).", "Together these used 9.9 vCPU-hours."]}}